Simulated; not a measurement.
{"formula": "PaOSeCl", "space_group": "R3m", "property": "band gap", "method": {"name": "HSE06, without phonons or spin–orbit coupling, but for the values that name the coupling", "program": "dft", "known_error": "In our three tests on gaps that end in an empty f level, HSE06 without spin–orbit coupling lay 0 to 1.1 eV above the measured optical gap."}, "notes": ["HSE06's band edges were sought on its k-mesh, at points where the ground state's bands lie at or near their edges, and where its own levels pointed to a narrower gap. So a place that symmetry doesn't fix is usually taken from those bands, and is only rough.", "The change that spin–orbit coupling makes to the gap is from HSE06 made self-consistent with it.", "Coordinates of k are in the reciprocal axes of the conventional cell.", "The remaining notes are on the crystal's structure and ground state.", "Few compounds of Pa have been made, so a missing competing phase is likelier than usual."], "values": {"band_gap_eV": 2.16, "gap_type": "indirect", "valence_top_at": "Γ", "conduction_bottom_at": "near k = (0.31, 0.35, 1)", "least_direct_gap_eV": 2.41, "least_direct_gap_at": "near k = (0.08, 0.02, 0)", "band_gap_with_spin_orbit_eV": 1.8, "least_direct_gap_with_spin_orbit_eV": 2.14}, "structure": {"cell": {"a": 3.835, "c": 20.481}, "sites": [["Pa", "3a", 0, 0, 0], ["O", "3a", 0, 0, 0.3242], ["Se", "3a", 0, 0, 0.7564], ["Cl", "3a", 0, 0, 0.5693]], "relaxed_in": "r²SCAN+rVV10", "starting_structure": "a calculated one from the Alexandria database"}, "ground_state": {"method": "r²SCAN+rVV10", "program": "dft", "energy_above_hull_meV_per_atom": 0, "band_gap_eV": 1.46, "band_gap_with_spin_orbit_eV": 1.14, "magnetic_order": "none"}, "run_times": {"this_property": ["HSE06 single point with band energies, 2 runs (4 atoms): 17 s (49 k-points, bands at 3 k-points) and 29 s (196 k-points, bands at 5 k-points) on 16 vCPUs.", "HSE06+SOC single point with band energies (4 atoms, 49 k-points, bands at 3 k-points): 32 s on 16 vCPUs (AMD EPYC).", "Together these used 21 vCPU-minutes."]}}